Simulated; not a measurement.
{"formula": "BaSrMgSi2O7", "space_group": "P2_1", "property": "electric field gradients and quadrupole couplings", "method": {"name": "r²SCAN", "program": "dft", "known_error": "In our tests on 74 crystals, 83 quadrupole couplings of various elements lay typically 10% from the measured ones, and within 25% four times in five, though small ones can be far off."}, "notes": ["The gradients are for atoms at rest. Vzz is the tensor's principal value of largest size. A coupling is the size of eQVzz/h, for the isotope's tabulated quadrupole moment Q (Stone, IAEA, INDC(NDS)-0833, 2021). A site's number counts its element's sites in the structure's order.", "The remaining notes are on the crystal's structure and ground state.", "The gap in r²SCAN is typically 20 to 30% too narrow, by our tests."], "values": {"sites": {"Ba": {"Vzz_1e21_V_per_m2": -11.2, "asymmetry": 0.41, "isotope": "137Ba", "quadrupole_coupling_size_MHz": 64.1, "highest_NQR_line_MHz": 32.9}, "Sr": {"Vzz_1e21_V_per_m2": -3.76, "asymmetry": 0.51, "isotope": "87Sr", "quadrupole_coupling_size_MHz": 27.7, "highest_NQR_line_MHz": 4.52}, "Mg": {"Vzz_1e21_V_per_m2": 1.84, "asymmetry": 0.03, "Vzz_axis": "at 60° to its shortest bond (to O)", "isotope": "25Mg", "quadrupole_coupling_size_MHz": 8.86, "highest_NQR_line_MHz": 2.66}, "Si1": {"Vzz_1e21_V_per_m2": 3.59, "asymmetry": 0.67}, "Si2": {"Vzz_1e21_V_per_m2": 3.47, "asymmetry": 0.62}, "O1": {"Vzz_1e21_V_per_m2": 4.09, "asymmetry": 0.15, "isotope": "17O", "quadrupole_coupling_size_MHz": 2.53, "highest_NQR_line_MHz": 0.757}, "O2": {"Vzz_1e21_V_per_m2": 3.99, "asymmetry": 0.12, "isotope": "17O", "quadrupole_coupling_size_MHz": 2.47, "highest_NQR_line_MHz": 0.739}, "O3": {"Vzz_1e21_V_per_m2": 4.56, "asymmetry": 0.12, "isotope": "17O", "quadrupole_coupling_size_MHz": 2.82, "highest_NQR_line_MHz": 0.844}, "O4": {"Vzz_1e21_V_per_m2": 4.69, "asymmetry": 0.22, "isotope": "17O", "quadrupole_coupling_size_MHz": 2.9, "highest_NQR_line_MHz": 0.863}, "O5": {"Vzz_1e21_V_per_m2": 4.66, "asymmetry": 0.09, "isotope": "17O", "quadrupole_coupling_size_MHz": 2.88, "highest_NQR_line_MHz": 0.863}, "O6": {"Vzz_1e21_V_per_m2": 4.77, "asymmetry": 0.24, "isotope": "17O", "quadrupole_coupling_size_MHz": 2.95, "highest_NQR_line_MHz": 0.875}, "O7": {"Vzz_1e21_V_per_m2": 7.05, "asymmetry": 0.32, "isotope": "17O", "quadrupole_coupling_size_MHz": 4.36, "highest_NQR_line_MHz": 1.28}}}, "structure": {"cell": {"a": 5.275, "b": 8.122, "c": 8.126, "beta": 90.91}, "sites": [["Ba", "2a", 0.0131, 0, 0.0881], ["Sr", "2a", 0.0042, 0.6662, 0.4162], ["Mg", "2a", 0.4979, 0.8335, 0.747], ["Si", "2a", 0.4446, 0.4708, 0.6016], ["Si", "2a", 0.4562, 0.1952, 0.8767], ["O", "2a", 0.2397, 0.6911, 0.1273], ["O", "2a", 0.2513, 0.9727, 0.4045], ["O", "2a", 0.2953, 0.4111, 0.4347], ["O", "2a", 0.3109, 0.0274, 0.8189], ["O", "2a", 0.3122, 0.642, 0.6613], ["O", "2a", 0.3357, 0.2551, 0.0503], ["O", "2a", 0.3492, 0.3333, 0.7404]], "relaxed_in": "r²SCAN", "starting_structure": "a calculated one from the Materials Project"}, "ground_state": {"method": "r²SCAN", "program": "dft", "energy_above_hull_meV_per_atom": 1, "magnetic_order": "none"}, "notes_on_the_results": {"notes": ["Among the atoms of Mg, Vzz lies along 2 different directions."]}, "run_times": {"this_property": ["r²SCAN single point with electric field gradients (24 atoms, 112 k-points): 11 s on 16 vCPUs (AMD EPYC)."]}}